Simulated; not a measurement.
{"formula": "Ni3PdN", "space_group": "Pm-3m", "property": "optical response and colour of a metal", "method": {"name": "r²SCAN", "program": "dft", "known_error": "In our tests on 21 metals, its reflectance near 633 nm missed the measured one by 4 percentage points in the median, but by 19 to 28 in copper, TiN and AuAl₂, and in an earlier test by 38 in VN."}, "notes": ["The spectrum is that of independent particles, without local fields or spin–orbit coupling. The free electrons' damping isn't calculated, but taken as 0.1 eV. The transitions between bands are smeared by 0.1 eV, and their lifetimes, which would smooth peaks and dips, are left out.", "A reflectance is a flat surface's at normal incidence, and the colour is that of its mirror reflection in daylight. They and ε are means over polarisations. The film is free-standing and has that mean ε, and the sunlight is AM1.5G. The sphere is far smaller than the wavelength, and a value for a range is a mean over photon energy.", "These are the figures of the magnetic order that is given, and can change much with that order. The plasma energy and colour can be far off if the moments are false.", "The lowest plasmon is taken as the first energy at which ε₁ rises through zero with an ε₂ under 2, or under 5 if that zero is sharp.", "The remaining notes are on the crystal's structure and ground state.", "r²SCAN can give a metal moments that are too large, or that the real one lacks, and can choose the wrong order."], "values": {"unscreened_plasma_energy_of_free_electrons_eV": 4.46, "lowest_plasmon_eV": null, "interband_onset_eV": null, "reflectance_percent": {"450 nm": 38, "550 nm": 44, "633 nm": 55, "650 nm": 57}, "permittivity_at_633_nm": {"ε1": -5.0, "ε2": 11}, "interband_ε2": {"0.5 eV": 81, "0.75 eV": 47, "1 eV": 33, "1.25 eV": 21, "1.5 eV": 14, "2 eV": 11, "3 eV": 10, "5 eV": 7.1}, "plasmonic_quality_−ε1/ε2_at_633_nm": 0.44, "colour_CIELAB": {"L*": 74, "a*": 6, "b*": 9, "C*": 11}, "sunlight_absorbed_by_an_opaque_piece_percent": 40, "daylight_through_a_10_nm_film_percent": 41, "absorption_of_a_small_sphere_in_water_um2_per_um3": {"400 to 700 nm": 22, "700 to 1350 nm": 6.3}, "mean_interband_ε2_from_800_to_2500_nm": 36}, "structure": {"cell": {"a": 3.765}, "sites": [["Ni", "3c", 0, 0.5, 0.5], ["Pd", "1a", 0, 0, 0], ["N", "1b", 0.5, 0.5, 0.5]], "relaxed_in": "r²SCAN", "starting_structure": "a calculated one from the Alexandria database"}, "ground_state": {"method": "r²SCAN", "program": "dft", "energy_above_hull_meV_per_atom": 0, "magnetic_order": "ferromagnetic"}, "notes_on_the_results": {"notes": ["The mean ε₁ first rises through zero at 2.40 eV, but with an ε₂ of 9.6 that is too damped to count as a plasmon. The mean ε has no plasmon up to 24 eV.", "Up to 8 eV, the mean ε₂ of the transitions between bands has a local peak of 12 at 4.0 eV. It is already over 1 at 0.3 eV, the lowest energy that is looked at, so no onset is given.", "The absorption of a small sphere of it in water has no strong, clear peak between 0.5 and 5 eV, but rises to 66 μm² per μm³ by 5 eV. The sphere's plasmon needs ε₁ near −3.5 and a small ε₂.", "The remaining notes are on the crystal's structure and ground state.", "The crystal's relaxation began in space group Imma with 10 atoms in the primitive cell, and ended within 0.03 Å of the higher symmetry of space group Pm-3m."]}, "run_times": {"this_property": ["r²SCAN single point with independent-particle optics (5 atoms, 13×13×13 k-mesh, 79 bands, k·p interpolation between the k-points, spin-polarised): 77 s on 4 vCPUs (AMD EPYC)."]}}